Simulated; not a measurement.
{"film": "amorphous In–Ga–Zn oxide (In:Ga:Zn = 1:2:1)", "defect": "an oxygen vacancy", "method": "Plane-wave PAW DFT in VASP 6.6.1, with the potentials In_d, Ga_d_GW, Zn, O and H, at 450 eV, in a periodic amorphous cell of about 72 metal atoms, made self-consistent at the one k-point (¼, ¼, ¼). Each run begins with a rough one in PBEsol, which in a charged cell gives a BRMIX warning, as it starts from neutral atoms. Every run is a single point at a structure that r²SCAN relaxed in our DFT code, in a cell that a learned potential had quenched. A defect's structure is a minimum from a search about one site. It needn't be the lowest there, nor its charge the stable one. The cell has one defect for about 100 O, and a uniform background cancels any charge. Its O are matched to the perfect film's by the least movement, which also names any vacant site, and a distance from the defect is from the nearest of that site and its H. r²SCAN and LAK are meta-GGAs, and HSE06 is a screened hybrid. A hyperfine coupling, as ESR or ENDOR sees it, is between the cell's one unpaired electron and a nucleus, with the atoms at rest, scalar relativity and no spin–orbit coupling. It has an isotropic (Fermi contact) part and a dipolar one, and its principal values include both. The core's polarisation is included for O, and left out for the metals. The nuclear g-factors are 5.586 for ¹H, −0.758 for ¹⁷O, 1.231 for ¹¹⁵In, 1.344 for ⁶⁹Ga and 0.350 for ⁶⁷Zn, from PySCF's table. An atom's spin is that within its own sphere, so the atoms' spins add up to less than one, and H's small sphere holds only about 37% of a neutral H atom's. The spread is the share of the atoms over which the spin lies, by the participation ratio of their spins' sizes. The pattern's standard deviation is that in field of all the ESR lines together, resolved splittings included, from the couplings of all the cell's In, Ga and H, taken as those isotopes, over all directions, at a g of 2 and in a much greater field. It isn't one line's width, and where one nucleus gives most of it, ESR may see separate lines. In, Ga and Zn count as bonded to O within 2.65, 2.35 and 2.5 Å, and to H within 2.45, 2.2 and 2.25, and H to O within 1.3.", "film's_making": "The film is modelled by 8 cubic, periodic and stoichiometric cells of 171 atoms, with no surface and no hydrogen of their own. A learned potential cooled each from a melt, at 10 K/ps from 1,900 to 700 K, at no pressure. r²SCAN relaxed the cells to zero pressure, though a cube keeps a shear stress of about 1 GPa, and aged them: it put a vacancy (neutral, and +2) or a proton at each O, or a hydride beside each metal atom, relaxed, undid that and relaxed again, and kept any form that was over 0.04 eV lower with no O–O or metal–metal bond. A wider search can still find lower ones. A sputtered or ALD film isn't made so, and its structure may differ.", "known_errors": "Such a form is almost never the stable one, and many sites have none. Of about 2,100, 99% lay over the mean of the two neighbouring charges in HSE06, and a neutral H atom by 1.7 to 3.2 eV. In eight small radicals in r²SCAN, each element's largest principal values were on average within 3% of those of PySCF with all electrons. In another, whose spin lies in a p orbital of O, r²SCAN's isotropic part there was 50% too large, and HSE06's 4%. At a Zn with spin in its d shell, the core's term that is left out can exceed the isotropic coupling. In six defects' cells in r²SCAN, four k-points moved the largest isotropic coupling by at most 3%, though in three the gap closed, so a larger cell, which wasn't tried, might not hold the electron so. LAK's and HSE06's values are at r²SCAN's structure, and would differ at their own. No second code has repeated a film.", "lab_check": "Against the largest principal values at ten nuclei, of interstitial Zn in ZnSe, H in CaF₂, muonium in MgO and the radicals ZnH, GaO and InO, HSE06's median miss was 5%, with eight within 30%, which passes our bars of 15% and three quarters. r²SCAN's was 5%, and LAK's 6%. But the only Ga and In among them, in GaO and InO, were 46 and 68% too small in HSE06, 30 and 44% in r²SCAN, and 10 and 12% in LAK. We found no measured coupling of a vacancy, or in a film.", "series": "Hyperfine couplings: oxygen vacancies in amorphous In–Ga–Zn oxide (In:Ga:Zn = 1:2:1)", "cell": {"name": "cell 1, site 118", "atoms_with_no_defect": "In18 Ga36 Zn18 O99", "side_Å": 12.86, "film's_density_g/cm³": 5.66}, "charge": "+1", "metals_about_the_vacant_site_in_the_perfect_film": "InGa2Zn", "atoms_within_4_Å_of_the_defect_or_described_below,_by_their_numbers_in_this_cell,_xyz_in_Å": "the vacant site: 0.00 0.00 0.00; Ga 32: 1.17 -1.20 -0.73; In 10: -1.45 1.20 -1.47; Ga 35: -1.81 -0.68 1.42; Zn 70: 1.27 0.75 1.91; O 159: -0.37 -0.26 2.48; O 144: -2.59 0.43 0.13; O 86: 1.42 -2.42 0.64; O 161: 0.35 1.42 -2.52; O 154: -1.52 -2.39 0.82; O 136: 1.63 2.50 -0.02; O 88: 0.49 -1.89 -2.32; O 87: -1.24 2.86 -0.20; O 96: 2.89 -0.75 -1.25; O 134: -1.73 -0.66 -2.76; O 122: 0.59 2.48 2.35; Ga 29: 0.20 3.44 0.76; Ga 19: -0.02 -3.39 1.30; O 145: 2.97 -0.01 2.09; Ga 18: 1.68 2.66 -1.82; Ga 26: -1.32 -2.75 -2.26; In 7: 0.22 -0.37 -3.81; Zn 65: -2.92 2.50 0.68; Zn 67: 3.11 -1.86 1.54; Ga 38: 4.39 -2.08 -1.48", "about_this_form": ["A wider search in r²SCAN has since found a lower form at this site and charge."], "electrons": "one more than O²⁻, OH⁻, H⁻ and H₂ need", "spin's_spread": {"r²SCAN": 0.034, "LAK": 0.034, "HSE06": 0.029}, "atom_with_the_most_spin_in_its_sphere": {"r²SCAN": "Ga 32", "LAK": "Ga 32", "HSE06": "Ga 32"}, "nuclei,_which_are_any_H_and_the_atoms_with_the_most_spin_or_contact_density": [{"nucleus": "⁶⁹Ga of atom 32", "neighbours": "O at 1.85, 1.85 and 1.86 Å; nearest metal Zn at 3.06 Å", "from_the_defect_Å": 1.83, "in_the_perfect_film": "O at 1.84, 1.85, 1.85 and 1.85 Å; nearest metal Zn at 3.05 Å", "moved_from_there_Å": 0.09, "spin_in_s,_p_and_d": {"r²SCAN": "0.107 0.109 0.006", "LAK": "0.110 0.108 0.004", "HSE06": "0.109 0.111 0.009"}, "isotropic_coupling_MHz": {"r²SCAN": 2073, "LAK": 2160, "HSE06": 2085}, "principal_values_MHz": {"r²SCAN": [2001, 2002, 2214], "LAK": [2084, 2085, 2311], "HSE06": [2012, 2012, 2232]}}, {"nucleus": "¹⁷O of atom 86", "neighbours_(and_how_many_O_each_metal_has)": "Ga at 1.85 Å (3 O), Ga at 1.86 Å (4 O), Zn at 1.99 Å (4 O)", "from_the_defect_Å": 2.88, "in_the_perfect_film": "Ga at 1.84 Å (4 O), Ga at 1.85 Å (4 O), Zn at 1.99 Å (4 O)", "moved_from_there_Å": 0.05, "spin_in_s,_p_and_d": {"r²SCAN": "0.005 0.064 0.000", "LAK": "0.006 0.067 0.000", "HSE06": "0.006 0.063 0.000"}, "isotropic_coupling_MHz": {"r²SCAN": -48.6, "LAK": -50.7, "HSE06": -47.5}, "principal_values_MHz": {"r²SCAN": [-35.4, -35.5, -75.0], "LAK": [-37.7, -38.0, -76.3], "HSE06": [-34.2, -34.4, -73.7]}}, {"nucleus": "¹⁷O of atom 88", "neighbours_(and_how_many_O_each_metal_has)": "Ga at 1.86 Å (3 O), Ga at 2.01 Å (5 O), In at 2.14 Å (6 O), Zn at 2.21 Å (5 O)", "from_the_defect_Å": 3.04, "in_the_perfect_film": "Ga at 1.85 Å (4 O), Ga at 1.98 Å (5 O), In at 2.16 Å (6 O), Zn at 2.24 Å (5 O)", "moved_from_there_Å": 0.09, "spin_in_s,_p_and_d": {"r²SCAN": "0.005 0.055 0.000", "LAK": "0.005 0.058 0.000", "HSE06": "0.005 0.054 0.000"}, "isotropic_coupling_MHz": {"r²SCAN": -43.3, "LAK": -45.4, "HSE06": -42.8}, "principal_values_MHz": {"r²SCAN": [-32.0, -32.2, -65.7], "LAK": [-34.2, -34.7, -67.4], "HSE06": [-31.5, -31.7, -65.1]}}, {"nucleus": "⁶⁷Zn of atom 70", "neighbours": "O at 1.87, 1.91 and 2.01 Å; nearest metal Ga at 3.11 Å", "from_the_defect_Å": 2.41, "in_the_perfect_film": "O at 1.95, 2.00, 2.07, 2.16 and 2.33 Å; nearest metal Ga at 3.00 Å", "moved_from_there_Å": 0.46, "spin_in_s,_p_and_d": {"r²SCAN": "0.003 0.006 0.006", "LAK": "0.001 0.005 0.007", "HSE06": "0.003 0.006 0.005"}, "isotropic_coupling_MHz": {"r²SCAN": 11.7, "LAK": 6.1, "HSE06": 13.4}, "principal_values_MHz": {"r²SCAN": [9.2, 10.3, 15.4], "LAK": [3.5, 4.6, 10.2], "HSE06": [11.1, 11.9, 17.2]}}, {"nucleus": "¹¹⁵In of atom 10", "neighbours": "O at 2.10, 2.10, 2.11, 2.16 and 2.28 Å; nearest metal Zn at 2.91 Å", "from_the_defect_Å": 2.39, "in_the_perfect_film": "O at 2.11, 2.12, 2.13, 2.24, 2.26 and 2.27 Å; nearest metal Zn at 2.93 Å", "moved_from_there_Å": 0.15, "spin_in_s,_p_and_d": {"r²SCAN": "0.004 0.004 0.004", "LAK": "0.002 0.002 0.004", "HSE06": "0.005 0.004 0.004"}, "isotropic_coupling_MHz": {"r²SCAN": 122, "LAK": 76, "HSE06": 122}, "principal_values_MHz": {"r²SCAN": [114, 115, 136], "LAK": [68, 69, 91], "HSE06": [113, 114, 139]}}, {"nucleus": "⁶⁹Ga of atom 38", "neighbours": "O at 1.87, 1.90, 1.92, 2.01 and 2.02 Å; nearest metal Ga at 2.88 Å", "from_the_defect_Å": 5.08, "in_the_perfect_film": "O at 1.87, 1.90, 1.91, 2.03 and 2.03 Å; nearest metal Ga at 2.86 Å", "moved_from_there_Å": 0.04, "spin_in_s,_p_and_d": {"r²SCAN": "0.003 0.002 0.001", "LAK": "0.003 0.002 0.001", "HSE06": "0.002 0.002 0.001"}, "isotropic_coupling_MHz": {"r²SCAN": 54.8, "LAK": 48.4, "HSE06": 44.6}, "principal_values_MHz": {"r²SCAN": [53.0, 53.2, 58.2], "LAK": [46.4, 46.6, 52.3], "HSE06": [42.8, 43.0, 47.9]}}], "ESR_pattern's_standard_deviation_mT": {"whole": {"r²SCAN": 84.1, "LAK": 86.9, "HSE06": 84.4}, "without_the_nucleus_that_adds_most": {"r²SCAN": 14.2, "LAK": 9.4, "HSE06": 13.3}}, "run_times": ["r²SCAN single point with spin, and hyperfine couplings, in VASP (170 atoms): 1,655 s on 16 vCPUs (Intel Xeon).", "LAK single point with spin, and hyperfine couplings, in VASP (170 atoms): 2,105 s on 16 vCPUs (AMD EPYC).", "HSE06 single point with spin, and hyperfine couplings, in VASP (170 atoms): 3,723 s on 32 vCPUs (Intel Xeon)."]}